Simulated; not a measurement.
{"series": "SiF4* → SiF3* + F* on NbSi₂(10-12)", "what_changes": "the layer that covers the face", "about": "These values are gathered from the members' own records, and the series may have further members that aren't given here. A pair of members is compared in the methods that have both. The methods disagree on it if two put it in opposite orders, each by more than any stated margin, and it's otherwise too close to tell if one is within that margin. Signs are counted likewise. A percentage is null where the mean size is within the margin. Agreement between methods doesn't show that they're right.", "quantities": [{"quantity": "the top above the free molecule, in eV", "methods_and_checks": ["Plane-wave PAW DFT. rev-vdW-DF2 made the structures and vibrations, from starts that learned potentials proposed, and r²SCAN+rVV10, optB88-vdW and RPBE are single points on those structures. optB88-vdW is close kin to rev-vdW-DF2, so their agreement shows little. RPBE has no dispersion, so it binds large fragments too weakly, to the slab and to each other. A star marks what is adsorbed. Energies are electronic, with no zero-point energy unless they say so. PET-MAD ran with D3 dispersion. A covered cell keeps its whole layer, and no barrier to getting through that is counted. Against 15 barriers of small molecules on Ru, Rh, Ir and NiAl, derived from measurements (three are those of functionals that match molecular beams, one of them RPBE), the mean absolute error was 0.41 eV (46% of the mean size) in rev-vdW-DF2, 0.50 (55%) in r²SCAN+rVV10, 0.35 (39%) in optB88-vdW and 0.16 (18%) in RPBE. On average rev-vdW-DF2 put the 7 from the gas 0.56 eV (77%) too low, the 5 splittings on the surface 0.29 eV (31%) too low and the 3 recombinations 0.28 eV (22%) too high. In rev-vdW-DF2, 29 differences between them of over 0.2 eV (0.87 on average) were 58% off, and 86% had the right sign. So rev-vdW-DF2 missed our pass mark (0.2 eV and 25%, with differences under 50% off and 85% right in sign). RPBE met it. Trends between faces are barely tested. No measured case had a halogen, a precursor or a large ligand, or was on Mo or a silicide. That check is of clean faces. Among spectators only two values were checked, water's binding among O on Ru and CO's barrier to burning among O on Rh (with 0.44 of a layer, against the measured 0.5), and the mean absolute error was 0.18 eV (20% of the mean size) in rev-vdW-DF2, 0.33 (37%) in r²SCAN+rVV10, 0.18 (21%) in optB88-vdW and 0.27 (30%) in RPBE. These are too few for a pass."], "members": [{"member": "none", "rev-vdW-DF2": 0.42, "r²SCAN+rVV10": 0.4, "optB88-vdW": 0.35, "RPBE": 0.96}, {"member": "Cl*, 8 in the cell, or 5.2 a nm²", "rev-vdW-DF2": 0.9, "r²SCAN+rVV10": 0.85, "optB88-vdW": 0.79, "RPBE": 1.62}], "agreement": {"margin": 0.05, "all methods but RPBE": {"on_each_member's_sign": {"agree": 2, "disagree": 0}, "on_each_pair's_order": {"agree": 1, "disagree": 0}}, "all methods": {"on_each_member's_sign": {"agree": 2, "disagree": 0}, "on_each_pair's_order": {"agree": 1, "disagree": 0}}, "r²SCAN+rVV10 against rev-vdW-DF2": {"on_each_member's_sign": {"agree": 2, "disagree": 0}, "on_each_pair's_order": {"agree": 1, "disagree": 0}, "mean_difference": -0.035, "mean_absolute_difference_as_percent_of_the_mean_size": 5.3, "mean_absolute_difference_in_changes_between_members_as_percent_of_their_mean_size": 6.3}, "optB88-vdW against rev-vdW-DF2": {"on_each_member's_sign": {"agree": 2, "disagree": 0}, "on_each_pair's_order": {"agree": 1, "disagree": 0}, "mean_difference": -0.09, "mean_absolute_difference_as_percent_of_the_mean_size": 13.6, "mean_absolute_difference_in_changes_between_members_as_percent_of_their_mean_size": 8.3}, "RPBE against rev-vdW-DF2": {"on_each_member's_sign": {"agree": 2, "disagree": 0}, "on_each_pair's_order": {"agree": 1, "disagree": 0}, "mean_difference": 0.63, "mean_absolute_difference_as_percent_of_the_mean_size": 95.5, "mean_absolute_difference_in_changes_between_members_as_percent_of_their_mean_size": 37.5}}}]}